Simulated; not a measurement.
{"formula": "Bi2Rh2O7", "space_group": "Fd-3m", "property": "band gap", "method": {"name": "HSE06, without phonons or spin–orbit coupling", "program": "dft", "known_error": "In our tests HSE06 left no gap in two magnets that are measured to have one of about 1 eV or more."}, "notes": ["The calculation keeps the crystal's symmetry, so it could miss a gap that needs orbitals or charges to order, or atoms to pair.", "An atomic sphere holds only a third to three quarters of a 4d or 5d ion's spin.", "The remaining notes are on the crystal's structure and ground state.", "Without a U, r²SCAN can turn an insulating oxide or halide with moments into a metal.", "r²SCAN can give a metal moments that are too large, or that the real one lacks, and can choose the wrong order."], "caution": "Some of these results are doubtful; see the notes after them.", "structure": {"origin_choice": 2, "cell": {"a": 10.274}, "sites": [["Bi", "16c", 0, 0, 0], ["Rh", "16d", 0.5, 0.5, 0.5], ["O", "8a", 0.125, 0.125, 0.125], ["O", "48f", 0.4187, 0.125, 0.125]], "relaxed_in": "r²SCAN", "starting_structure": "a calculated one from the Materials Project"}, "values": {"band_gap_eV": 0.0, "sizes_of_the_largest_moments_within_atomic_spheres_μB": {"Rh": 0.19}}, "ground_state": {"method": "r²SCAN", "program": "dft", "energy_above_hull_meV_per_atom": 0, "band_gap_eV": 0.0, "band_gap_with_spin_orbit_eV": 0.0, "magnetic_order": "ferromagnetic", "kind_of_order_is_decided_in_this_method": false}, "notes_on_the_results": {"notes": ["Neither spin has a gap at the Fermi level in HSE06.", "HSE06's run for the gap ends with other moments than the ground state's: the net moment per formula unit goes from 0.36 to 1.14 μB.", "The remaining notes are on the crystal's structure and ground state.", "The magnetic order is undecided, since the lowest states are too close to rank with confidence."]}, "run_times": {"this_property": ["HSE06 single point with band energies (22 atoms, 4×4×4 k-mesh, bands at 6 k-points, spin-polarised): 1.8 min on 16 vCPUs (AMD EPYC).", "PBEsol+U single point (22 atoms, 2×2×2 k-mesh, spin-polarised): 7 s on 4 vCPUs (AMD EPYC).", "HSE06 single point (22 atoms, 4×4×4 k-mesh, spin-polarised): 2.0 min on 16 vCPUs (Intel Xeon).", "Together these used 61 vCPU-minutes."]}}